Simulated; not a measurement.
{"material": "amorphous Si₅₄N₃₆H₁₀ at 2.268 g/cm³", "family": "covalent amorphous films", "design": {"base": "Si", "second": "H", "second_percent": 10, "third": "N", "third_percent": 36, "fourth": null, "fourth_percent": 0, "packing": 85}, "nominal_atomic_percent": {"H": 10.0, "N": 36.0, "Si": 54.0}, "method": "One cell of this glass, which learned potentials quenched from the melt and DFT then relaxed. One cell's values scatter about the glass's. Springs hindered gas molecules from forming while it was hot, and where there is Si they also hinder any O from bonding to C or H. The density is an input. So fast a quench leaves far more dangling bonds than a real film has, and the composition may really crystallise or unmix. VASP then calculated the cells in r²SCAN+rVV10 at one k-point, without spin. A cell counts as relaxed if no force is over 0.15 eV/Å. A learned potential proposes how the ions follow a strain or a field, and directions in which it slides are pinned. That can leave one cell's modulus a fifth too high. The moduli are Voigt's averages, an upper bound. Neighbours are counted within 0.4 Å of the sum of their covalent radii but not across four-membered rings, and their means are over the atoms other than hydrogen. The mean bond length averages each kind of bond's median, and leaves out bonds to hydrogen. The formation energy is from the elements' crystals and molecules, whose runs had their own cutoff and k-meshes, with no correction. The electrons' responses are plain r²SCAN's. The spectrum is of independent electrons on a finer mesh, with the empty bands raised by HSE06's shift. The index is at 633 nm, from ε∞ in a finite field, with that spectrum's dispersion. A defect's absorption can pull a cell's index below √ε∞.", "check_against_measurements": {"summary": "Against measurements on deposited films, at their measured densities, this method's mean error, and its root-mean-square error in a change, were: Young's modulus 15% high and 31% (9 cases, and 4 with no value); index 31% high and 76% (10 cases, and 7 with no value); dielectric constant κ 4% low and 23% (13 cases, and 1 with no value). Over amorphous materials of all sorts, they were 1% high and 2% for 50 bond lengths, and 1% high and 13% for 53 coordination numbers. The index did no better than predicting no change. No formation energy or thermal conductivity was compared.", "properties": {"Young's modulus": {"bar": "missed, with an error in a change of 31%, against a bar of 22% and 143% for predicting no change", "least_change_taken_as_resolved": "37%"}, "dielectric constant κ": {"bar": "missed, with an error in a change of 23%, against a bar of 15% and 40% for predicting no change", "least_change_taken_as_resolved": "27%"}, "mean bond length": {"bar": "missed, with an error in a change of 2.7% among films, against a bar of 2% and 22% for predicting no change", "least_change_taken_as_resolved": "4%"}, "mean coordination number": {"bar": "missed, with an error in a change of 13% (15% among films), against a bar of 10% and 69% for predicting no change", "least_change_taken_as_resolved": "17%"}}, "failed": {"refractive index": "an error in a change of 76%, against a bar of 3.5% and 18% for predicting no change"}}, "atoms_in_the_cell": {"H": 11, "N": 39, "Si": 59}, "density_g_per_cm3": 2.268, "youngs_modulus_gpa": 137.314, "mean_coordination": 3.602, "mean_bond_length_angstrom": 1.962, "formation_energy_ev_per_atom": -0.57, "pressure_gpa": -4.023, "bulk_modulus_gpa": 80.434, "shear_modulus_gpa": 56.486, "hse06_gap_between_levels_at_gamma_ev": 1.11, "failures": ["It gave no response to a field. Its ε∞ was very uneven or far too large, as a level in the gap can make it, and is left out."], "structure_from_the_learned_potential": {"cubic_cell_side_angstrom": 11.748, "positions_angstrom": {"H": [[8.054, 3.552, 0.015], [0.305, 4.386, 4.684], [3.471, 4.387, 4.959], [4.164, 6.432, 4.639], [5.636, 9.199, 1.628], [2.349, 5.007, 0.74], [5.226, 5.94, 1.631], [2.013, 3.95, 10.288], [1.866, 1.947, 4.716], [6.529, 5.719, 6.761], [2.63, 6.926, 9.986]], "N": [[5.239, 8.544, 10.923], [8.987, 11.28, 9.544], [2.79, 9.781, 10.068], [10.225, 7.463, 0.868], [6.662, 6.898, 8.98], [6.328, 2.767, 6.342], [7.35, 7.411, 1.015], [1.798, 3.815, 7.647], [10.728, 1.155, 11.167], [2.189, 6.891, 9.069], [7.884, 5.104, 5.036], [10.253, 10.117, 11.59], [5.947, 3.103, 3.974], [8.913, 8.318, 10.13], [1.77, 9.788, 7.516], [0.032, 2.663, 8.948], [11.735, 5.428, 9.503], [7.453, 10.133, 11.734], [1.755, 0.863, 7.444], [4.223, 2.403, 7.956], [6.648, 3.959, 8.696], [9.186, 3.865, 7.086], [11.435, 2.381, 6.058], [3.729, 3.696, 5.65], [4.207, 0.954, 5.605], [6.68, 9.821, 8.956], [4.216, 11.206, 8.038], [4.33, 8.355, 8.202], [8.685, 2.366, 4.837], [4.249, 5.422, 7.913], [8.903, 5.308, 9.625], [8.905, 2.403, 9.403], [0.209, 10.923, 9.522], [0.184, 8.231, 10.425], [11.598, 7.557, 7.64], [5.144, 11.355, 10.664], [9.319, 0.892, 7.169], [2.452, 7.339, 6.39], [6.656, 0.966, 8.561]], "Si": [[1.15, 10.729, 1.034], [8.419, 0.913, 8.649], [6.383, 8.719, 0.462], [0.801, 2.362, 7.42], [10.296, 11.287, 6.545], [4.95, 2.548, 5.304], [7.973, 8.671, 4.089], [8.174, 1.108, 3.693], [7.575, 6.397, 3.915], [8.833, 8.004, 1.822], [1.115, 5.039, 1.592], [11.195, 11.495, 4.409], [0.407, 1.898, 4.487], [10.994, 5.356, 4.261], [1.039, 4.09, 9.186], [9.819, 0.059, 2.508], [5.684, 11.327, 9.0], [10.52, 11.365, 10.392], [1.007, 9.01, 2.755], [3.265, 9.768, 8.387], [11.414, 0.994, 1.046], [5.998, 5.491, 8.102], [5.732, 8.346, 9.229], [10.38, 8.436, 11.168], [5.974, 2.497, 7.984], [1.12, 9.8, 10.558], [7.306, 3.438, 5.091], [1.062, 8.416, 6.67], [3.358, 6.935, 7.825], [11.661, 9.229, 4.771], [3.53, 0.887, 7.272], [0.072, 2.953, 2.314], [5.276, 0.197, 2.265], [3.467, 10.508, 1.558], [8.442, 6.938, 9.13], [6.774, 10.858, 4.002], [4.525, 11.376, 4.511], [9.528, 9.115, 5.792], [3.169, 9.498, 3.702], [6.705, 5.979, 1.799], [8.967, 10.19, 1.059], [9.377, 5.295, 6.011], [0.704, 11.173, 7.842], [6.475, 2.23, 2.56], [8.402, 3.913, 8.702], [4.15, 9.962, 11.139], [3.472, 3.908, 7.331], [7.707, 3.885, 1.419], [10.74, 5.768, 0.801], [2.948, 7.29, 4.713], [10.393, 4.877, 10.474], [0.495, 7.038, 9.174], [9.685, 2.361, 6.297], [10.502, 2.544, 10.112], [9.844, 7.3, 7.219], [9.883, 4.324, 2.395], [6.442, 0.08, 0.034], [8.074, 9.871, 9.993], [1.103, 6.665, 3.288]]}}, "structure_relaxed_by_dft": {"cubic_cell_side_angstrom": 11.748, "positions_angstrom": {"H": [[8.108, 3.458, 0.05], [0.397, 4.463, 4.726], [3.485, 4.417, 4.976], [4.166, 6.371, 4.662], [5.645, 9.174, 1.62], [2.339, 4.966, 0.734], [5.247, 5.973, 1.669], [2.009, 3.954, 10.302], [1.872, 1.932, 4.703], [6.513, 5.721, 6.706], [2.624, 6.927, 9.978]], "N": [[5.242, 8.544, 10.912], [8.99, 11.284, 9.546], [2.79, 9.79, 10.061], [10.24, 7.482, 0.887], [6.676, 6.91, 8.936], [6.3, 2.761, 6.345], [7.378, 7.395, 0.982], [1.788, 3.827, 7.664], [10.726, 1.167, 11.164], [2.186, 6.896, 9.057], [7.896, 5.048, 5.038], [10.265, 10.127, 11.585], [5.919, 3.094, 3.976], [8.913, 8.323, 10.134], [1.762, 9.786, 7.505], [0.001, 2.691, 8.948], [11.728, 5.44, 9.527], [7.465, 10.141, 11.723], [1.733, 0.88, 7.46], [4.209, 2.413, 7.962], [6.641, 3.972, 8.681], [9.181, 3.844, 7.101], [11.428, 2.393, 6.046], [3.705, 3.702, 5.657], [4.158, 0.967, 5.608], [6.678, 9.828, 8.949], [4.207, 11.22, 8.038], [4.328, 8.364, 8.193], [8.655, 2.322, 4.855], [4.25, 5.431, 7.906], [8.903, 5.319, 9.617], [8.893, 2.41, 9.417], [0.204, 10.93, 9.509], [0.176, 8.247, 10.41], [11.59, 7.538, 7.63], [5.14, 11.355, 10.655], [9.335, 0.893, 7.195], [2.448, 7.334, 6.381], [6.654, 0.972, 8.55]], "Si": [[1.154, 10.729, 1.047], [8.414, 0.919, 8.664], [6.397, 8.694, 0.45], [0.778, 2.383, 7.42], [10.287, 11.286, 6.54], [4.925, 2.551, 5.303], [7.944, 8.632, 4.048], [8.123, 1.069, 3.707], [7.8, 6.322, 3.847], [8.823, 8.016, 1.84], [1.123, 5.017, 1.601], [11.194, 11.508, 4.414], [0.408, 1.908, 4.476], [11.017, 5.368, 4.288], [1.029, 4.103, 9.204], [9.808, 0.079, 2.519], [5.681, 11.337, 8.994], [10.521, 11.368, 10.392], [1.01, 9.013, 2.776], [3.261, 9.774, 8.374], [11.415, 1.004, 1.046], [6.003, 5.501, 8.061], [5.736, 8.348, 9.215], [10.376, 8.442, 11.178], [5.962, 2.503, 7.983], [1.12, 9.804, 10.55], [7.283, 3.413, 5.094], [1.054, 8.399, 6.663], [3.358, 6.943, 7.818], [11.647, 9.244, 4.784], [3.508, 0.904, 7.287], [0.034, 2.966, 2.321], [5.403, 0.147, 2.225], [3.501, 10.545, 1.581], [8.45, 6.955, 9.115], [6.718, 10.838, 4.016], [4.494, 11.349, 4.571], [9.507, 9.1, 5.763], [3.188, 9.462, 3.696], [6.733, 5.98, 1.815], [8.979, 10.188, 1.055], [9.365, 5.269, 6.025], [0.704, 11.172, 7.826], [6.452, 2.237, 2.552], [8.395, 3.915, 8.703], [4.151, 9.964, 11.144], [3.461, 3.92, 7.338], [7.72, 3.879, 1.424], [10.749, 5.796, 0.836], [2.967, 7.262, 4.704], [10.376, 4.915, 10.501], [0.493, 7.041, 9.174], [9.678, 2.353, 6.291], [10.486, 2.557, 10.127], [9.839, 7.3, 7.208], [9.867, 4.366, 2.424], [6.474, 0.081, 11.74], [8.076, 9.877, 9.993], [1.103, 6.662, 3.278]]}}, "run_times": ["melt and quenches on learned NEPs in LAMMPS, and an anneal on PET-MAD-S 1.6, 6 runs (105 to 109 atoms): 4,691 to 6,679 s each on 4 vCPUs (AMD EPYC).", "r²SCAN+rVV10 relaxation in VASP, 6 runs (105 to 109 atoms): 409 to 1,550 s each on 16 vCPUs (AMD EPYC, Intel Xeon).", "r²SCAN response to a field in VASP, 4 runs (108 to 109 atoms): 1,002 to 2,530 s each on 16 vCPUs (AMD EPYC, Intel Xeon).", "r²SCAN response to a field in VASP (again, by damped steps, as the Born charges had missed their sum rule), 3 runs (108 to 109 atoms): 2,239 to 5,019 s each on 16 vCPUs (AMD EPYC, Intel Xeon).", "r²SCAN+rVV10 force constants in VASP, 4 runs (108 to 109 atoms): 698 to 1,229 s each on 16 vCPUs (AMD EPYC, Intel Xeon).", "r²SCAN+rVV10 elastic constants in VASP, 6 runs (105 to 109 atoms): 845 to 1,947 s each on 16 vCPUs (AMD EPYC, Intel Xeon).", "HSE06 levels in VASP, 4 runs (108 to 109 atoms): 115 to 173 s each on 16 vCPUs (AMD EPYC, Intel Xeon).", "r²SCAN optical spectrum in VASP, 4 runs (108 to 109 atoms): 595 to 924 s each on 16 vCPUs (AMD EPYC, Intel Xeon)."]}